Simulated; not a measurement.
{"formula": "BeS", "space_group": "P4_2/mnm", "property": "surface energy and band edges", "of": {"face": "(1 1 0)", "termination": "half a plane of Be2S2, with Be at 1.41 Å beneath it as cut"}, "method": {"name": "r²SCAN on a slab, with HSE06 for the band edges that are marked so", "program": "dft", "known_error": "In our tests on ten faces, ionisation energies were on average 0.4 eV off in HSE06 and 0.8 in r²SCAN, and up to 1.1 and 1.7 too low (MgO), and seven faces' affinities 0.3 and 0.4 eV off on average, and up to 0.9 and 1.2; the surface energy is untested."}, "notes": ["The cut leaves half of one plane on each side, and a face that ends in a whole plane can have very different values.", "The cut breaks 13.8 Be–S (2.13 Å) bonds per nm², for the two new faces together.", "The slab is bare and stoichiometric. A learned potential (PET-OMat) chose its cut and starting positions, from which r²SCAN relaxed it, with its middle held. A reconstruction may have been missed.", "The remaining notes are on the crystal's structure and ground state.", "The gap in r²SCAN is typically 20 to 30% too narrow, by our tests."], "structure": {"cell": {"a": 5.907, "c": 3.46}, "sites": [["Be", "4f", 0.1689, 0.1689, 0], ["S", "4g", 0.1913, 0.8087, 0]], "relaxed_in": "r²SCAN", "starting_structure": "a calculated one from the Alexandria database", "slab": {"atoms": 40, "thickness_A": 20.9, "surface_cell": {"a": 3.46, "b": 8.35, "gamma": 90.0}}}, "values": {"surface_energy_J_per_m2": 0.58, "ionisation_energy_eV": 6.66, "electron_affinity_eV": 2.93, "ionisation_energy_hse06_eV": 7.04, "electron_affinity_hse06_eV": 2.75, "gap_at_face_eV": 3.73, "tensile_surface_stress_averaged_over_directions_N_per_m": 0.4, "outer_atoms_move_out_from_slab_middle_A": {"Be": -0.54, "S": -0.03}}, "ground_state": {"method": "r²SCAN", "program": "dft", "energy_above_hull_meV_per_atom": 59, "magnetic_order": "none"}, "notes_on_the_results": {"notes": ["The remaining notes are on the crystal's structure and ground state.", "The crystal lies 59 meV per atom above another structure of this formula, a measured one (COD 9008836) in space group F-43m."]}, "run_times": {"this_property": ["The learned potential PET-OMat, first guess at the structure, which DFT may not use (8 atoms): 13 s on 4 vCPUs (Intel Xeon).", "The learned potential PET-OMat, screening and relaxations of candidate slabs, 3 runs (at most 128 atoms): from 23 s (1 face) to 4.1 min (13 faces) on 16 vCPUs (AMD EPYC), summing to 5.4 min.", "r²SCAN relaxation in a fixed cell, 5 runs (cell with vacuum): from 7 s (24 atoms, 15 k-points, 3 steps) to 23 s (40 atoms, 10 k-points, 4 steps) on 16 vCPUs (Intel Xeon), summing to 63 s.", "r²SCAN relaxation in a fixed cell (24 atoms, 9 k-points, cell with vacuum, 3 steps): 17 s on 4 vCPUs (Intel Xeon).", "r²SCAN single point, 10 runs: from 4 s (8 atoms, 108 k-points) to 23 s (40 atoms, 16 k-points, cell with vacuum) on 4 vCPUs (Intel Xeon), summing to 2.1 min.", "r²SCAN single point, 2 runs (cell with vacuum): 12 s (32 atoms, 24 k-points) and 13 s (40 atoms, 18 k-points) on 16 vCPUs (Intel Xeon).", "r²SCAN single point with band energies, 3 runs (cell with vacuum): from 19 s (32 atoms, 24 k-points, bands at 37 k-points) to 32 s (40 atoms, 18 k-points, bands at 28 k-points) on 16 vCPUs (Intel Xeon), summing to 70 s.", "r²SCAN single point with band energies (8 atoms, 54 k-points, bands at 1 k-point): 4 s on 4 vCPUs (Intel Xeon).", "HSE06 single point with band energies (8 atoms, 54 k-points, bands at 4 k-points): 7 s on 16 vCPUs (AMD EPYC).", "HSE06 single point, 3 runs (24 atoms, cell with vacuum): from 22 s (9 k-points) to 35 s (12 k-points) on 16 vCPUs (Intel Xeon), summing to 82 s.", "Together these used 2.7 vCPU-hours.", "These runs were for 3 cuts of its faces together."]}}